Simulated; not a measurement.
{"formula": "Cs2NpF8", "space_group": "I4/mmm", "property": "band gap", "method": {"name": "HSE06, without phonons or spin–orbit coupling", "program": "dft", "known_error": "We have no test on such magnets, and in our tests on four magnetic dioxides of actinides HSE06 missed the measured gap by 0.3 eV on average."}, "notes": ["The least direct gap is taken within one spin.", "Spin–orbit coupling, which is left out, splits a partly filled f shell, and may change this gap markedly.", "Coordinates of k are in the reciprocal axes of the conventional cell.", "The remaining notes are on the crystal's structure and ground state.", "A partly filled 5f shell has several states in r²SCAN, and a calculation can end in one that is up to 0.1 eV per atom above the lowest, with another gap and another ranking of the magnetic orders.", "The ground state's moments on neptunium are the spins alone, without the orbital moments that spin–orbit coupling brings. The real moments on neptunium, and their order, may be quite different, or they may vanish.", "r²SCAN puts the filled 5f levels of neptunium too high and the empty ones too low, so the real gap may be much wider than r²SCAN's, as it was by 1.5 to 2 eV in our tests of three dioxides.", "r²SCAN can choose the wrong magnetic order, or give one to a crystal that really has none."], "caution": "Some of these results are doubtful; see the notes after them.", "values": {"band_gap_eV": 3.23, "gap_type": "indirect, but nearly direct", "valence_top_at": "zone-boundary point k = (0, 0, 1)", "conduction_bottom_at": "zone-boundary point k = (0.5, 0.5, 0)", "least_direct_gap_eV": 3.25, "least_direct_gap_at": "zone-boundary point k = (0, 0, 1)", "band_gap_with_spin_orbit_eV": null}, "structure": {"cell": {"a": 7.061, "c": 11.173}, "sites": [["Cs", "4d", 0, 0.5, 0.25], ["Np", "2a", 0, 0, 0], ["F", "16m", 0.1732, 0.1732, 0.1091]], "relaxed_in": "r²SCAN", "starting_structure": "a guess, made by putting other elements into another crystal's structure, and relaxing or resizing it with learned potentials"}, "ground_state": {"method": "r²SCAN", "program": "dft", "energy_above_hull_meV_per_atom": 0, "band_gap_eV": 0.89, "band_gap_with_spin_orbit_eV": 0.69, "magnetic_order": "ferromagnetic", "kind_of_order_is_decided_in_this_method": false}, "notes_on_the_results": {"notes": ["Both edges belong to the majority spin.", "HSE06's state is the lower of two that were found with the d or f orbitals filled differently, by 75 meV per atom.", "HSE06 with spin–orbit coupling isn't set up here for magnets. The change that the coupling makes in r²SCAN would leave a gap of 3.03 eV, but what it does to this partly filled shell there needn't hold in HSE06.", "The remaining notes are on the crystal's structure and ground state.", "The magnetic order is undecided, since the lowest states are too close to rank with confidence."]}, "run_times": {"this_property": ["HSE06 single point with band energies, 2 runs (11 atoms, 3×3×3 k-mesh, bands at 6 k-points, spin-polarised): 65 s to 1.9 min each on 16 vCPUs (AMD EPYC).", "PBEsol+U single point, 2 runs (11 atoms, 2×2×2 k-mesh, spin-polarised): 8 s each on 4 vCPUs (Intel Xeon).", "PBEsol+U search for the lowest filling of the orbitals (11 atoms, 2×2×2 k-mesh, spin-polarised, light settings): 56 s on 4 vCPUs (Intel Xeon).", "Together these used 53 vCPU-minutes."]}}